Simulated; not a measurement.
{"formula": "CaLa4Ru2", "space_group": "P2_1/m", "property": "electric field gradients and quadrupole couplings", "method": {"name": "r²SCAN", "program": "dft", "known_error": "In our tests on 74 crystals, none a known magnet or with a U, 83 quadrupole couplings lay typically 10% from the measured ones, but small ones can be far off, and in four salts with nearly degenerate d orbitals Fe's Mössbauer splittings were mostly 1.6 to 3 times too large."}, "notes": ["The gradients are for atoms at rest. Vzz is the tensor's principal value of largest size. A coupling is the size of eQVzz/h, for the isotope's tabulated quadrupole moment Q (Stone, IAEA, INDC(NDS)-0833, 2021). A site's number counts its element's sites in the structure's order.", "The gradients are those of the magnetic state, whose order, uneven filling of the orbitals or slight distortion can give a site a gradient or an asymmetry that the structure's symmetry forbids. Where it makes a site's atoms differ, the largest is given. An NQR line leaves out the hyperfine field of that order, which would split it."], "caution": "Some of these results are doubtful; see the notes after them.", "structure": {"cell": {"a": 7.515, "b": 7.023, "c": 9.016, "beta": 110.54}, "sites": [["Ca", "2e", 0.2298, 0.25, 0.2091], ["La", "2e", -0.0066, 0.25, 0.7728], ["La", "2e", 0.6699, 0.25, -0.0059], ["La", "4f", 0.2851, -0.0005, 0.5838], ["Ru", "2e", 0.6469, 0.25, 0.7108], ["Ru", "2e", 0.9244, 0.25, 0.3678]], "relaxed_in": "r²SCAN", "starting_structure": "a calculated one from the Alexandria database"}, "values": {"sites": {"Ca": {"Vzz_1e21_V_per_m2": 2.6, "asymmetry": 0.25, "isotope": "43Ca", "quadrupole_coupling_size_MHz": 2.57, "highest_NQR_line_MHz": 0.547}, "La1": {"Vzz_1e21_V_per_m2": 17.1, "asymmetry": 0.39, "Vzz_axis": "towards a neighbouring Ru", "isotope": "139La", "quadrupole_coupling_size_MHz": 85.1, "highest_NQR_line_MHz": 17.9}, "La2": {"Vzz_1e21_V_per_m2": 12.2, "asymmetry": 0.26, "Vzz_axis": "towards a neighbouring Ru", "isotope": "139La", "quadrupole_coupling_size_MHz": 60.8, "highest_NQR_line_MHz": 12.9}, "La3": {"Vzz_1e21_V_per_m2": 16.4, "asymmetry": 0.55, "Vzz_axis": "towards a neighbouring Ru", "isotope": "139La", "quadrupole_coupling_size_MHz": 81.5, "highest_NQR_line_MHz": 16.9}, "Ru1": {"Vzz_1e21_V_per_m2": -14.6, "asymmetry": 0.39, "isotope": "101Ru", "quadrupole_coupling_size_MHz": 163, "highest_NQR_line_MHz": 47.4}, "Ru2": {"Vzz_1e21_V_per_m2": -10.7, "asymmetry": 0.33, "isotope": "101Ru", "quadrupole_coupling_size_MHz": 119, "highest_NQR_line_MHz": 35.0}}}, "ground_state": {"method": "r²SCAN", "program": "dft", "energy_above_hull_meV_per_atom": 78, "magnetic_order": "ferromagnetic", "kind_of_order_is_decided_in_this_method": false}, "notes_on_the_results": {"notes": ["At Ca, Ru1 and Ru2, a coarser mesh of k-points may change the gradient by up to a quarter, or by 0.04 × 10²¹ V/m² where it is small.", "The remaining notes are on the crystal's structure and ground state.", "The magnetic order is undecided, since a rougher run with opposed spins, which are slight within the atomic spheres, ended near or below parallel spins and wasn't followed up. DFT often gives a metal weak moments that the real one lacks, so this one's may not be real."]}, "run_times": {"this_property": ["r²SCAN single point with electric field gradients, 2 runs (14 atoms, spin-polarised): 2.0 min (216 k-points) and 3.8 min (420 k-points) on 16 vCPUs (Intel Xeon)."]}}